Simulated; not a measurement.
{"formula": "AlH2P3O10", "space_group": "P2_1/c", "property": "electric field gradients and quadrupole couplings", "method": {"name": "r²SCAN", "program": "dft", "known_error": "In our tests on 74 crystals, 83 quadrupole couplings of various elements lay typically 10% from the measured ones, and within 25% four times in five, though small ones can be far off."}, "notes": ["The gradients are for atoms at rest. Vzz is the tensor's principal value of largest size. A coupling is the size of eQVzz/h, for the isotope's tabulated quadrupole moment Q (Stone, IAEA, INDC(NDS)-0833, 2021). A site's number counts its element's sites in the structure's order.", "Our tests had no ²H. Where water or a CH₃, NH₃ or NH₄ group turns, a measured coupling is an average, and can be far smaller.", "The remaining notes are on the crystal's structure and ground state.", "The gap in r²SCAN is typically 20 to 30% too narrow, by our tests."], "values": {"sites": {"Al": {"Vzz_1e21_V_per_m2": -0.67, "asymmetry": 0.61, "Vzz_axis": "towards a neighbouring O", "isotope": "27Al", "quadrupole_coupling_size_MHz": 2.38, "highest_NQR_line_MHz": 0.672}, "H1": {"Vzz_1e21_V_per_m2": 3.35, "asymmetry": 0.08, "isotope": "2H", "quadrupole_coupling_size_MHz": 0.232, "highest_NQR_line_MHz": 0.178}, "H2": {"Vzz_1e21_V_per_m2": 3.62, "asymmetry": 0.09, "isotope": "2H", "quadrupole_coupling_size_MHz": 0.25, "highest_NQR_line_MHz": 0.193}, "P1": {"Vzz_1e21_V_per_m2": -5.5, "asymmetry": 0.54}, "P2": {"Vzz_1e21_V_per_m2": 5.88, "asymmetry": 0.71}, "P3": {"Vzz_1e21_V_per_m2": 6.27, "asymmetry": 0.6}, "O1": {"Vzz_1e21_V_per_m2": 9.68, "asymmetry": 0.09, "isotope": "17O", "quadrupole_coupling_size_MHz": 5.99, "highest_NQR_line_MHz": 1.79}, "O2": {"Vzz_1e21_V_per_m2": 9.6, "asymmetry": 0.36, "isotope": "17O", "quadrupole_coupling_size_MHz": 5.94, "highest_NQR_line_MHz": 1.74}, "O3": {"Vzz_1e21_V_per_m2": 9.49, "asymmetry": 0.48, "isotope": "17O", "quadrupole_coupling_size_MHz": 5.87, "highest_NQR_line_MHz": 1.69}, "O4": {"Vzz_1e21_V_per_m2": 13.2, "asymmetry": 0.8, "isotope": "17O", "quadrupole_coupling_size_MHz": 8.16, "highest_NQR_line_MHz": 2.23}, "O5": {"Vzz_1e21_V_per_m2": 13.6, "asymmetry": 0.39, "isotope": "17O", "quadrupole_coupling_size_MHz": 8.41, "highest_NQR_line_MHz": 2.45}, "O6": {"Vzz_1e21_V_per_m2": 13.3, "asymmetry": 0.36, "isotope": "17O", "quadrupole_coupling_size_MHz": 8.24, "highest_NQR_line_MHz": 2.41}, "O7": {"Vzz_1e21_V_per_m2": 9.92, "asymmetry": 0.12, "isotope": "17O", "quadrupole_coupling_size_MHz": 6.14, "highest_NQR_line_MHz": 1.84}, "O8": {"Vzz_1e21_V_per_m2": 13.2, "asymmetry": 0.74, "isotope": "17O", "quadrupole_coupling_size_MHz": 8.17, "highest_NQR_line_MHz": 2.26}, "O9": {"Vzz_1e21_V_per_m2": 9.88, "asymmetry": 0.24, "isotope": "17O", "quadrupole_coupling_size_MHz": 6.12, "highest_NQR_line_MHz": 1.81}, "O10": {"Vzz_1e21_V_per_m2": 10.4, "asymmetry": 0.23, "isotope": "17O", "quadrupole_coupling_size_MHz": 6.41, "highest_NQR_line_MHz": 1.9}}}, "structure": {"cell": {"a": 7.256, "b": 8.545, "c": 12.379, "beta": 113.17}, "sites": [["Al", "4e", 0.245, 0.0654, 0.2058], ["H", "4e", 0.2333, 0.1341, 0.4459], ["H", "4e", 0.2595, 0.6805, 0.8908], ["P", "4e", 0.1428, 0.1152, 0.7938], ["P", "4e", 0.2083, 0.6157, 0.4783], ["P", "4e", 0.3567, 0.1105, 0.6384], ["O", "4e", 0.0131, 0.1422, 0.0829], ["O", "4e", 0.0767, 0.5787, 0.7474], ["O", "4e", 0.1983, 0.2145, 0.3108], ["O", "4e", 0.2101, 0.0804, 0.5098], ["O", "4e", 0.2265, 0.0379, 0.7066], ["O", "4e", 0.2635, 0.0327, 0.9153], ["O", "4e", 0.2899, 0.5796, 0.6063], ["O", "4e", 0.3299, 0.7447, 0.9603], ["O", "4e", 0.394, 0.2197, 0.1703], ["O", "4e", 0.459, 0.5121, 0.8315]], "relaxed_in": "r²SCAN", "starting_structure": "a measured one from the Crystallography Open Database"}, "ground_state": {"method": "r²SCAN", "program": "dft", "energy_above_hull_meV_per_atom": 0, "magnetic_order": "none"}, "notes_on_the_results": {"notes": ["By Löwdin's projections, Al's p orbital along the axis of Vzz holds 0.41 electrons, and the two across it 0.40 each on average. These counts move charge from anions to cations, so they compare only between sites with like neighbours, and to about 0.03 electron. In our tests an imbalance of under 0.2 electron followed the gradient poorly."]}, "run_times": {"this_property": ["r²SCAN single point with electric field gradients (64 atoms, 60 k-points): 18 s on 16 vCPUs (AMD EPYC).", "r²SCAN single point (64 atoms, 60 k-points): 37 s on 16 vCPUs (AMD EPYC).", "Together these used 15 vCPU-minutes."]}}